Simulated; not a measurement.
{"formula": "Rb10Au4Se", "space_group": "R-3m", "property": "relaxed structure and formation energy", "method": {"name": "r²SCAN", "program": "our DFT code", "known_error": "On alloys and other crystals with few anions or none in our tests, it missed measured formation enthalpies by 0.05 eV per atom and volumes by 1.5% on average. Its competing phases and elements may have used any of our builds. Put on one zero, their energies agreed within 0.13 meV per atom in nine of ten, but about one magnetic run in fifty ended in another state."}, "notes": ["A learned potential took the relaxation's first steps, and DFT finished it. No distortion of lower symmetry was looked for, except any that an order of spins or orbitals brings, so the crystal may be unstable against one.", "The values with spin–orbit coupling rest on a further run, with no atom moved and the spins started along c. All the others leave it out. In our tests on six compounds, our DFT code and VASP differed by 0.01 eV per atom on average in the coupling's effect on the formation energy.", "The hull is built from a list of measured and predicted phases of these elements, in the same method. Most of those were relaxed by a learned potential and then loosely by DFT, which in a few left the potential's cell as it was.", "In our tests the cohesive energies of 22 transition metals missed by 0.4 eV per atom on average, and a compound carries its elements' errors in proportion.", "The states at the Fermi level are averaged over about 0.1 eV.", "A label such as Rb1 counts that element's sites, in the structure's order.", "The formation energy is relative to bcc Rb, fcc Au and trigonal Se.", "Our list of phases has no other structure of this formula, so none was compared.", "r²SCAN can give a metal moments that are too large, or that the real one lacks, and can choose the wrong order."], "caution": "Some of these results are doubtful; see the notes after them.", "values": {"formation_energy_eV_per_atom": -0.389, "energy_above_hull_meV_per_atom": 45, "cohesive_energy_eV_per_atom": 1.97, "band_gap_eV": 0.0, "states_at_fermi_level_per_eV_per_atom": 0.6, "unenhanced_sommerfeld_coefficient_mJ_per_K2_per_mol_of_atoms": 1.41, "density_g_per_cm3": 4.07, "volume_Å3_per_atom": 46.8, "magnetic_order": "ferromagnetic", "kind_of_order_is_decided_in_this_method": false, "net_moment_μB_per_formula_unit": 2.54, "formation_energy_with_spin_orbit_eV_per_atom": -0.365, "band_gap_with_spin_orbit_eV": 0.0, "states_at_fermi_level_with_spin_orbit_per_eV_per_atom": 0.64, "dimensions_of_bonding": 3, "is_polar": false, "nearest_neighbours_Å": {"Rb–Se": 3.46, "Rb–Au": 3.55}, "neighbours": {"Rb1": "1 Se at 3.46 Å, 3 Au at 3.55 Å and 6 Rb (3 at 4.11 and 3 at 4.22 Å)", "Rb2": "4 Au (3 at 3.57 and 1 at 3.63 Å) and 6 Rb (3 at 4.11 and 3 at 4.16 Å)", "Rb3 and Rb5": "4 Au at 3.57 to 3.74 Å and 6 Rb at 4.10 to 4.22 Å", "Rb4": "3 Se at 3.51 Å and 1 Au at 3.59 Å [RbSe₃, with angles of 111°]", "Au1": "8 Rb (6 at 3.57, 1 at 3.60 and 1 at 3.63 Å) [cube]", "Au2": "8 Rb at 3.55 to 3.74 Å [cube]", "Se": "8 Rb (2 at 3.46 and 6 at 3.51 Å) [SeRb₈ cube]"}, "shortest_distances_of_other_pairs_Å": {"Rb–Rb": 3.97}, "lowest_mixture_of_other_formulas": [{"formula": "Rb5Au3", "space_group": "P4/ncc", "share_of_atoms": 0.711, "formation_energy_eV_per_atom": -0.255, "structure_is_from": "Alexandria"}, {"formula": "Rb2Se", "space_group": "Fm-3m", "share_of_atoms": 0.2, "formation_energy_eV_per_atom": -1.261, "structure_is_from": "the Materials Project"}, {"formula": "Rb", "share_of_atoms": 0.089}], "energy_above_that_mixture_meV_per_atom": 45}, "structure": {"cell": {"a": 5.794, "c": 72.429}, "sites": [["Rb", "6c", 0, 0, 0.0478], ["Rb", "6c", 0, 0, 0.1501], ["Rb", "6c", 0, 0, 0.25], ["Rb", "6c", 0, 0, 0.3481], ["Rb", "6c", 0, 0, 0.4494], ["Au", "6c", 0, 0, 0.2002], ["Au", "6c", 0, 0, 0.3977], ["Se", "3a", 0, 0, 0]], "relaxed_in": "r²SCAN", "before_relaxation": {"source": "a calculated one from the Alexandria database", "space_group": "R-3m", "cell": {"a": 5.868, "c": 73.372}, "sites": [["Rb", "6c", 0, 0, 0.0474], ["Rb", "6c", 0, 0, 0.1501], ["Rb", "6c", 0, 0, 0.2502], ["Rb", "6c", 0, 0, 0.3478], ["Rb", "6c", 0, 0, 0.4494], ["Au", "6c", 0, 0, 0.2001], ["Au", "6c", 0, 0, 0.3974], ["Se", "3a", 0, 0, 0]]}}, "notes_on_the_results": {"notes": ["The relaxed crystal is itself among the listed phases, one from Alexandria.", "The magnetic order is undecided, since the lowest states are too close to rank with confidence."]}, "run_times": {"relaxation_and_ground_state": ["The learned potential PET-MAD, first guess at the structure, which DFT may not use (15 atoms): 17 s on 4 vCPUs (AMD EPYC).", "Our DFT code, r²SCAN single point, 2 runs (15 atoms): 25 s (16 k-points, spin-polarised) and 25 s (64 k-points, light settings) on 4 vCPUs (Intel Xeon).", "Our DFT code, r²SCAN single point, 8 runs (spin-polarised, light settings): from 12 s (15 atoms, 64 k-points) to 58 s (30 atoms, 49 k-points) on 16 vCPUs, summing to 4.2 min.", "Our DFT code, r²SCAN relaxation, 6 runs (15 atoms): from 27 s (169 k-points, 2 steps) to 79 s (169 k-points, spin-polarised, 4 steps) on 16 vCPUs (Intel Xeon), summing to 4.2 min.", "Our DFT code, r²SCAN single point with band energies (15 atoms, 169 k-points, bands at 58 k-points, spin-polarised): 53 s on 16 vCPUs (Intel Xeon).", "Our DFT code, r²SCAN single point with density of states (15 atoms, 25 k-points, 200-point k-mesh for the density of states, spin-polarised): 23 s on 16 vCPUs (Intel Xeon).", "Our DFT code, r²SCAN+SOC single point with density of states (15 atoms, 25 k-points, 200-point k-mesh for the density of states): 64 s on 16 vCPUs (Intel Xeon).", "Together these used 2.9 vCPU-hours."]}}